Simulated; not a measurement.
{"material": "amorphous Ti₀.₉Ta₀.₁O₂.₀₅ on monolayer MoSe₂", "family": "amorphous insulators on monolayer channels", "design": {"channel": "MoSe2", "host": "Ti", "guest": "Ta", "share": 0.1, "nitrogen": 0}, "what": "one cell of amorphous Ti₀.₉Ta₀.₁O₂.₀₅", "formula": "Ta4Ti31O72", "method": "Quenched from the melt with the learned potential PET-MAD, which also gave the vibrations, and relaxed with its cell in r²SCAN (our DFT code). The gap with vibrations is from one snapshot, so its difference from the gap at rest is noisy. A gap is at Γ. It passes over one filled level for every 20 anions, and up to as many empty ones that are spread over fewer than ten atoms. The number of empty levels that are passed over is 2 in r²SCAN, 2 in HSE06, and in dielectric-dependent PBE0 2 at rest and 0 in the snapshot. So those four gaps may not all end on the same level. With no empty level passed over in each, and the same filled ones, the gaps would be 3.48, 4.68, 5.25 and 4.86 eV. Our DFT code is version 0.2.0, and VASP is version 6.6.1, in our patched build r10. PET-MAD gives forces in two ways, as the gradient of its energy and by a quicker direct prediction, which needn't agree with it. This cell was quenched with the gradient, and the glasses in the method's own check against measurements with the direct forces. The optical permittivity is from r²SCAN in VASP.", "check_against_measurements": {"summary": "This method failed its check, against 20 barriers for holes by photoemission on MoS₂ and WS₂ of one or more layers. A change of insulator was 1.31 eV off (root mean square), where 0.5 was allowed and predicting no change gives 1.28. The values were 1.0 eV off, and the worst, one each of TiO₂ and ZnO, 2.5 eV. Three changes of channel on silica were 0.95 eV off, against 0.57. Six conduction edges by internal photoemission were from 0.4 eV too low to 1.4 eV too high. These figures are from before hydrogen was tethered to the anions in the melt. The channel's gap, which the barrier for electrons subtracts, is unchecked, as are the density, the permittivity and the bonds.", "properties": {}}, "caveats": ["By our own rule, a cell is partly crystallised if its cations' strongest Bragg peak is over half a perfect crystal's. Glassy ones have 0.15 to 0.4 of it, and some lie between.", "The hybrid's gaps of these glasses can miss those of real films by about 2 eV either way. Silica's is 9.9 eV against a measured 8.9 (Afanas'ev and Stesmans, 2000)."], "quench_ps": 13.8, "partly_crystallised": false, "density_g_cm3": 3.531, "optical_permittivity_zz": 4.351, "gap_ev": {"r2scan": 3.576, "hse06": 4.779, "dielectric_dependent_pbe0": 5.352, "dielectric_dependent_pbe0_with_vibrations": 4.855}, "cations": {"Ta": {"anions_around": 5.5, "median_bond_angstrom": 1.972}, "Ti": {"anions_around": 5.097, "median_bond_angstrom": 1.895}}, "largest_force_left_ev_angstrom": 0.045, "structure_from_learned_potential": {"lattice_angstrom": [[11.72, 0.0, 0.0], [0.0, 11.72, 0.0], [0.0, 0.0, 11.72]], "sites_fractional": [["Ti", 0.8319, 0.5106, 0.0582], ["Ti", 0.2739, 0.0849, 0.1681], ["Ta", 0.1099, 0.8674, 0.0232], ["O", 0.1205, 0.5858, 0.2851], ["O", 0.7503, 0.8463, 0.0752], ["Ti", 0.1026, 0.2513, 0.3317], ["O", 0.6551, 0.0204, 0.9777], ["Ti", 0.9969, 0.6838, 0.2467], ["O", 0.9886, 0.1905, 0.0086], ["O", 0.9506, 0.4911, 0.9746], ["O", 0.703, 0.2868, 0.7709], ["O", 0.9606, 0.5757, 0.775], ["O", 0.4489, 0.0994, 0.4477], ["O", 0.4274, 0.0936, 0.0711], ["O", 0.5368, 0.2685, 0.9455], ["O", 0.5548, 0.4154, 0.1389], ["O", 0.8923, 0.5909, 0.1854], ["O", 0.2432, 0.9277, 0.686], ["O", 0.9512, 0.9395, 0.985], ["Ti", 0.6188, 0.6121, 0.3582], ["O", 0.4034, 0.6219, 0.6972], ["Ti", 0.6805, 0.8932, 0.6684], ["O", 0.5091, 0.8483, 0.0823], ["O", 0.2583, 0.2157, 0.0641], ["O", 0.1417, 0.5495, 0.0469], ["Ti", 0.8409, 0.7446, 0.4792], ["Ti", 0.5603, 0.3338, 0.8009], ["Ti", 0.6509, 0.5727, 0.8858], ["O", 0.4018, 0.6671, 0.1248], ["Ta", 0.5, 0.9573, 0.3805], ["Ti", 0.7804, 0.1559, 0.7343], ["O", 0.6417, 0.1842, 0.1318], ["O", 0.0626, 0.2239, 0.4769], ["O", 0.455, 0.5682, 0.3308], ["O", 0.637, 0.2346, 0.5232], ["O", 0.6204, 0.6322, 0.1952], ["Ti", 0.9467, 0.2702, 0.1359], ["O", 0.3438, 0.6201, 0.9138], ["O", 0.1889, 0.3886, 0.3641], ["Ti", 0.7797, 0.9361, 0.9452], ["Ti", 0.0685, 0.5843, 0.9003], ["O", 0.9624, 0.7508, 0.3796], ["O", 0.2757, 0.8273, 0.0529], ["O", 0.8439, 0.0796, 0.8589], ["Ti", 0.1711, 0.5253, 0.4293], ["Ti", 0.9974, 0.0745, 0.9101], ["O", 0.2841, 0.7493, 0.3112], ["Ti", 0.6771, 0.3864, 0.5304], ["O", 0.1599, 0.9988, 0.1247], ["O", 0.3946, 0.848, 0.5065], ["Ti", 0.6404, 0.7415, 0.0824], ["O", 0.7251, 0.7223, 0.3835], ["O", 0.0698, 0.3554, 0.1807], ["O", 0.1435, 0.9873, 0.904], ["O", 0.6061, 0.9675, 0.5036], ["Ti", 0.3704, 0.2142, 0.9657], ["Ti", 0.387, 0.7077, 0.429], ["O", 0.6755, 0.476, 0.3999], ["O", 0.4533, 0.0182, 0.6692], ["O", 0.5937, 0.9999, 0.2597], ["O", 0.0428, 0.7939, 0.1498], ["O", 0.6727, 0.0568, 0.6854], ["O", 0.3639, 0.9696, 0.256], ["Ti", 0.0423, 0.2176, 0.6306], ["O", 0.7404, 0.8685, 0.8155], ["Ti", 0.3256, 0.2735, 0.7171], ["Ti", 0.5741, 0.0474, 0.1073], ["O", 0.3231, 0.4477, 0.1665], ["O", 0.3207, 0.1328, 0.8424], ["O", 0.4808, 0.2423, 0.6944], ["O", 0.816, 0.4052, 0.5962], ["O", 0.1784, 0.5275, 0.8108], ["Ti", 0.2065, 0.0488, 0.7651], ["O", 0.5774, 0.4562, 0.6215], ["Ti", 0.1733, 0.4762, 0.171], ["Ta", 0.9412, 0.4988, 0.6388], ["O", 0.0519, 0.1076, 0.7624], ["Ti", 0.452, 0.5323, 0.1829], ["O", 0.0891, 0.7403, 0.9238], ["Ti", 0.5479, 0.6175, 0.6514], ["O", 0.8093, 0.3547, 0.1238], ["O", 0.965, 0.1909, 0.2614], ["O", 0.3097, 0.4113, 0.6611], ["O", 0.7997, 0.8543, 0.5828], ["Ti", 0.4008, 0.8818, 0.6712], ["O", 0.4922, 0.7973, 0.3171], ["O", 0.8889, 0.1711, 0.6324], ["Ti", 0.3322, 0.5109, 0.7928], ["O", 0.5583, 0.6904, 0.9473], ["O", 0.8594, 0.6214, 0.5629], ["O", 0.5383, 0.6553, 0.499], ["O", 0.344, 0.3483, 0.8615], ["O", 0.2158, 0.1593, 0.2909], ["O", 0.0572, 0.5223, 0.5283], ["O", 0.5201, 0.4841, 0.8354], ["Ta", 0.4017, 0.7566, 0.9618], ["O", 0.6815, 0.6183, 0.7465], ["O", 0.0246, 0.3573, 0.6831], ["Ti", 0.6457, 0.3244, 0.0645], ["O", 0.7523, 0.6378, 0.9987], ["O", 0.3957, 0.8454, 0.8334], ["O", 0.2113, 0.1806, 0.6562], ["Ti", 0.5475, 0.1136, 0.5683], ["O", 0.5562, 0.7989, 0.6721], ["O", 0.7075, 0.4345, 0.9535], ["Ti", 0.3701, 0.8135, 0.2063], ["O", 0.2852, 0.6078, 0.4888]]}, "structure_after_r2scan": {"lattice_angstrom": [[11.778, 0.093, -0.188], [0.093, 11.366, 0.149], [-0.188, 0.149, 11.809]], "sites_fractional": [["Ti", 0.8348, 0.5219, 0.0729], ["Ti", 0.2809, 0.0954, 0.1639], ["Ta", 0.1046, 0.874, 0.0308], ["O", 0.1208, 0.5965, 0.2605], ["O", 0.7258, 0.8908, 0.0771], ["Ti", 0.0988, 0.2455, 0.3234], ["O", 0.6351, 0.0303, 0.9358], ["Ti", 0.9978, 0.692, 0.2564], ["O", 0.984, 0.1989, 0.9911], ["O", 0.9516, 0.5087, 0.9918], ["O", 0.6857, 0.2875, 0.7782], ["O", 0.9673, 0.5656, 0.7834], ["O", 0.468, 0.1154, 0.4302], ["O", 0.4383, 0.0876, 0.0586], ["O", 0.5295, 0.2882, 0.942], ["O", 0.5632, 0.4114, 0.1465], ["O", 0.8852, 0.601, 0.2003], ["O", 0.2334, 0.9088, 0.6995], ["O", 0.9431, 0.9438, 0.9778], ["Ti", 0.6226, 0.6186, 0.3701], ["O", 0.3884, 0.6295, 0.6941], ["Ti", 0.6783, 0.8826, 0.668], ["O", 0.5088, 0.8583, 0.084], ["O", 0.2757, 0.2287, 0.057], ["O", 0.16, 0.523, 0.0377], ["Ti", 0.8484, 0.7498, 0.485], ["Ti", 0.5453, 0.3463, 0.7834], ["Ti", 0.6588, 0.5883, 0.889], ["O", 0.4082, 0.6712, 0.1356], ["Ta", 0.5158, 0.9685, 0.3609], ["Ti", 0.7608, 0.1661, 0.7037], ["O", 0.6599, 0.1725, 0.1057], ["O", 0.0577, 0.2225, 0.4688], ["O", 0.4673, 0.5651, 0.3366], ["O", 0.6587, 0.2242, 0.5542], ["O", 0.6302, 0.6446, 0.2056], ["Ti", 0.9478, 0.2666, 0.1257], ["O", 0.3481, 0.6235, 0.9282], ["O", 0.1767, 0.3891, 0.3561], ["Ti", 0.7703, 0.9506, 0.9279], ["Ti", 0.079, 0.5807, 0.9113], ["O", 0.9668, 0.759, 0.3898], ["O", 0.2736, 0.8301, 0.0584], ["O", 0.8329, 0.0862, 0.8383], ["Ti", 0.2001, 0.4629, 0.4899], ["Ti", 0.985, 0.0783, 0.8961], ["O", 0.2809, 0.753, 0.3145], ["Ti", 0.681, 0.3855, 0.5462], ["O", 0.1659, 0.0079, 0.1257], ["O", 0.3677, 0.8217, 0.5261], ["Ti", 0.6472, 0.7497, 0.0884], ["O", 0.7242, 0.7344, 0.3964], ["O", 0.0664, 0.3525, 0.1784], ["O", 0.137, 0.9945, 0.9107], ["O", 0.5984, 0.9556, 0.5048], ["Ti", 0.384, 0.2072, 0.9599], ["Ti", 0.3841, 0.6987, 0.4356], ["O", 0.6827, 0.4771, 0.4157], ["O", 0.4318, 0.0173, 0.6491], ["O", 0.6132, 0.0029, 0.2519], ["O", 0.0326, 0.8102, 0.156], ["O", 0.6604, 0.0446, 0.6881], ["O", 0.3748, 0.9782, 0.2534], ["Ti", 0.0338, 0.201, 0.6206], ["O", 0.7406, 0.8561, 0.8168], ["Ti", 0.3213, 0.2577, 0.6972], ["Ti", 0.5929, 0.0285, 0.0826], ["O", 0.329, 0.444, 0.1883], ["O", 0.3169, 0.1356, 0.8352], ["O", 0.4748, 0.2364, 0.6763], ["O", 0.8137, 0.4015, 0.6208], ["O", 0.1847, 0.5334, 0.8065], ["Ti", 0.1998, 0.0384, 0.7687], ["O", 0.5703, 0.4465, 0.633], ["Ti", 0.1762, 0.4737, 0.183], ["Ta", 0.9496, 0.4942, 0.6478], ["O", 0.0424, 0.0869, 0.7487], ["Ti", 0.4561, 0.5257, 0.1918], ["O", 0.0918, 0.7395, 0.9379], ["Ti", 0.5423, 0.618, 0.665], ["O", 0.8128, 0.3568, 0.1249], ["O", 0.9704, 0.1751, 0.2468], ["O", 0.2783, 0.3755, 0.5998], ["O", 0.8033, 0.8555, 0.5912], ["Ti", 0.3883, 0.8717, 0.6727], ["O", 0.4897, 0.8002, 0.3306], ["O", 0.8804, 0.1607, 0.6178], ["Ti", 0.3363, 0.5315, 0.8071], ["O", 0.5591, 0.6952, 0.9589], ["O", 0.8659, 0.6165, 0.5642], ["O", 0.5392, 0.65, 0.5105], ["O", 0.3586, 0.3583, 0.8185], ["O", 0.2235, 0.165, 0.2858], ["O", 0.068, 0.5159, 0.5445], ["O", 0.5239, 0.508, 0.8281], ["Ta", 0.4042, 0.7692, 0.9731], ["O", 0.6861, 0.624, 0.745], ["O", 0.0236, 0.3382, 0.6857], ["Ti", 0.6482, 0.326, 0.059], ["O", 0.7574, 0.6606, 0.0058], ["O", 0.3983, 0.8545, 0.8417], ["O", 0.2037, 0.1591, 0.6495], ["Ti", 0.5393, 0.1055, 0.5682], ["O", 0.5472, 0.795, 0.6811], ["O", 0.7095, 0.4499, 0.961], ["Ti", 0.3653, 0.8128, 0.213], ["O", 0.2876, 0.5876, 0.4791]]}, "run_times": ["r²SCAN and HSE06 on the channel in our DFT code, 2 runs (3 to 12 atoms): 10 to 58 s each on 16 vCPUs (AMD EPYC).", "melt and quench of the film with PET-MAD, 16 runs (134 atoms): 2,154 to 2,543 s each on 4 vCPUs (AMD EPYC, Intel Xeon).", "relaxation of the sheet on the film with PET-MAD and D3, 16 runs (170 atoms): 380 to 1,174 s each on 4 vCPUs (AMD EPYC, Intel Xeon).", "r²SCAN+rVV10 relaxation of the stack in our DFT code, 16 runs (170 atoms): 89 to 233 s each on 16 vCPUs (AMD EPYC, Intel Xeon).", "melt, quench and vibrations of the glass with PET-MAD, on its energy's gradient, 6 runs (107 atoms): 3,656 to 4,447 s each on 4 vCPUs (AMD EPYC).", "r²SCAN relaxation of the glass in our DFT code, 6 runs (107 atoms): 217 to 1,549 s each on 16 vCPUs (AMD EPYC, Intel Xeon).", "levels of the glass in our DFT code, once with HSE06 and twice with dielectric-dependent PBE0, 6 runs (107 atoms): 373 to 1,463 s each on 16 vCPUs (AMD EPYC, Intel Xeon)."]}